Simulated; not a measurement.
{"formula": "Fe3Ni6Rh", "space_group": "P2_1/m", "property": "relaxed structure and formation energy", "method": {"name": "r²SCAN", "program": "dft", "known_error": "On magnetic metals in our tests, it missed measured formation enthalpies by 0.08 eV per atom and volumes by 2% on average. Its competing phases and elements may have used any of our builds. Put on one zero, their energies agreed within 0.13 meV per atom in nine of ten, but about one magnetic run in fifty ended in another state."}, "notes": ["A learned potential took the relaxation's first steps, and DFT finished it. No distortion of lower symmetry was looked for, except any that an order of spins or orbitals brings, so the crystal may be unstable against one.", "The hull is built from a list of measured and predicted phases of these elements, in the same method. Most of those were relaxed by a learned potential and then loosely by DFT, which in a few left the potential's cell as it was.", "In our tests the cohesive energies of 22 transition metals missed by 0.4 eV per atom on average, and a compound carries its elements' errors in proportion.", "The states at the Fermi level are averaged over about 0.1 eV.", "A label such as Fe1 counts that element's sites, in the structure's order.", "The formation energy is relative to ferromagnetic bcc Fe, ferromagnetic fcc Ni and fcc Rh.", "Our list of phases has no other structure of this formula, so none was compared.", "r²SCAN puts the magnetic metals Cr, Fe and Co too low in energy beside many of their compounds, so one that has been made can seem unstable, most of all where that element is among its competing phases. In our tests, the formation energies of CoSb, Co₂P, Zr₂Co, HfCo₂, FeGe, FeSi and Cr₃Si lay about 0.1 to 0.2 eV per atom above measured ones, but those of Pt's alloys with Cr or Fe (CrPt₃, FePt, FePt₃ and Fe₃Pt) lay about as far below.", "The calculation leaves out spin–orbit coupling, which is strong on Rh, and can change or remove the moments, and with them the order and any gap.", "r²SCAN can give a metal moments that are too large, or that the real one lacks, and can choose the wrong order."], "structure": {"cell": {"a": 6.703, "b": 4.099, "c": 8.745, "beta": 109.2}, "sites": [["Fe", "2e", 0.0905, 0.25, 0.2284], ["Fe", "2e", 0.2986, 0.25, 0.0305], ["Fe", "2e", 0.6936, 0.25, 0.6332], ["Ni", "2e", 0.1077, 0.25, 0.741], ["Ni", "2e", 0.3085, 0.25, 0.5368], ["Ni", "2e", 0.4929, 0.25, 0.3271], ["Ni", "2e", 0.4993, 0.25, 0.8317], ["Ni", "2e", 0.6916, 0.25, 0.1298], ["Ni", "2e", 0.8952, 0.25, 0.9333], ["Rh", "2e", 0.8932, 0.25, 0.4297]], "relaxed_in": "r²SCAN", "before_relaxation": {"source": "a calculated one from the Alexandria database", "space_group": "P2_1/m", "cell": {"a": 6.732, "b": 4.128, "c": 8.813, "beta": 108.98}, "sites": [["Fe", "2e", 0.0957, 0.25, 0.2287], ["Fe", "2e", 0.3, 0.25, 0.0322], ["Fe", "2e", 0.6954, 0.25, 0.6344], ["Ni", "2e", 0.1054, 0.25, 0.742], ["Ni", "2e", 0.3094, 0.25, 0.5353], ["Ni", "2e", 0.493, 0.25, 0.3282], ["Ni", "2e", 0.5001, 0.25, 0.8329], ["Ni", "2e", 0.6948, 0.25, 0.1293], ["Ni", "2e", 0.8974, 0.25, 0.9334], ["Rh", "2e", 0.893, 0.25, 0.4285]]}}, "values": {"formation_energy_eV_per_atom": -0.073, "energy_above_hull_meV_per_atom": 78, "cohesive_energy_eV_per_atom": 4.81, "band_gap_eV": 0.0, "states_at_fermi_level_per_eV_per_atom": 0.68, "unenhanced_sommerfeld_coefficient_mJ_per_K2_per_mol_of_atoms": 1.6, "density_g_per_cm3": 9.11, "volume_Å3_per_atom": 11.35, "magnetic_order": "ferromagnetic", "kind_of_order_is_decided_in_this_method": true, "net_moment_μB_per_formula_unit": 14.32, "dimensions_of_bonding": 3, "is_polar": false, "nearest_neighbours_Å": {"Fe–Ni": 2.43, "Ni–Ni": 2.47, "Ni–Rh": 2.52}, "neighbours": {"Fe1": "8 Ni at 2.48 to 2.61 Å, 1 Rh at 2.53 Å and 3 Fe (1 at 2.55 and 2 at 2.57 Å) [anticuboctahedron]", "Fe2": "11 Ni at 2.43 to 2.55 Å and 1 Fe at 2.55 Å [anticuboctahedron]", "Fe3": "9 Ni at 2.44 to 2.62 Å, 1 Rh at 2.55 Å and 2 Fe at 2.57 Å [anticuboctahedron]", "Ni1 and Ni2": "4 Fe at 2.43 to 2.62 Å, 5 Ni at 2.47 to 2.57 Å and 3 Rh at 2.53 to 2.63 Å [anticuboctahedron]", "Ni3": "5 Fe at 2.48 to 2.57 Å, 6 Ni at 2.49 to 2.53 Å and 1 Rh at 2.53 Å [anticuboctahedron]", "Ni4": "8 Ni at 2.47 to 2.51 Å and 4 Fe (1 at 2.49, 1 at 2.52 and 2 at 2.53 Å) [anticuboctahedron]", "Ni5": "4 Fe (1 at 2.49, 2 at 2.50 and 1 at 2.53 Å), 7 Ni (4 at 2.50, 2 at 2.51 and 1 at 2.52 Å) and 1 Rh at 2.52 Å [anticuboctahedron]", "Ni6": "7 Fe at 2.48 to 2.55 Å and 5 Ni (1 at 2.51, 1 at 2.52 and 3 at 2.54 Å) [anticuboctahedron]", "Rh": "8 Ni (1 at 2.52, 5 at 2.53 and 2 at 2.63 Å), 2 Fe at 2.53 and 2.55 Å and 2 Rh at 2.57 Å [anticuboctahedron]"}, "lowest_mixture_of_other_formulas": [{"formula": "FeNi3", "space_group": "Pm-3m", "share_of_atoms": 0.8, "formation_energy_eV_per_atom": -0.13, "structure_is_from": "the Materials Project"}, {"formula": "FeRh", "space_group": "Pm-3m", "share_of_atoms": 0.2, "formation_energy_eV_per_atom": -0.235, "structure_is_from": "the Materials Project"}], "energy_above_that_mixture_meV_per_atom": 78}, "run_times": {"relaxation_and_ground_state": ["The learned potential PET-OMat, first guess at the structure, which DFT may not use (20 atoms): 8 s on 4 vCPUs (Intel Xeon).", "r²SCAN single point (20 atoms, 50 k-points, spin-polarised): 58 s on 4 vCPUs (Intel Xeon).", "r²SCAN single point, 44 runs: from 11 s (20 atoms, 168 k-points, spin-polarised, light settings) to 7.5 min (40 atoms, 72 k-points, spin-polarised, light settings) on 16 vCPUs, summing to 66 min.", "r²SCAN relaxation, 4 runs (spin-polarised): from 67 s (20 atoms, 168 k-points, 5 steps) to 11 min (40 atoms, 90 k-points, 10 steps) on 16 vCPUs (Intel Xeon), summing to 16 min.", "r²SCAN single point with band energies, 2 runs (20 atoms, 384 k-points, bands at 153 k-points, spin-polarised): 65 s to 2.1 min each on 16 vCPUs.", "Together these used 23 vCPU-hours."]}}